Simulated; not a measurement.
{"formula": "In2S", "space_group": "P31m", "property": "vacancy", "of": {"defect": "S vacancy", "charge": 0}, "method": {"name": "r²SCAN+rVV10 supercell, relaxed in a fixed cell", "program": "dft", "known_error": "In 25 pure metals the vacancy's energy was 0.3 eV from the measured one on average and up to 1.1 eV off; no alloy or metallic compound was checked, and of magnetic compounds only two oxides, whose O vacancies were 0.3 and 0.9 eV too high."}, "notes": ["An element's sites are numbered in the order in which the structure lists them."], "values": {"formation_energy_with_its_atom_put_in_its_element_eV": null, "element_as": null, "change_of_net_moment_muB": null}, "structure": {"cell": {"a": 6.62, "c": 5.867}, "sites": [["In", "3c", 0.2916, 0, 0], ["In", "3c", 0.6303, 0, 0.4122], ["S", "1a", 0, 0, 0.5993], ["S", "2b", "1/3", "2/3", 0.7488]], "relaxed_in": "r²SCAN+rVV10", "starting_structure": "a guess, made by putting other elements into another crystal's structure, and relaxing or resizing it with learned potentials"}, "ground_state": {"method": "r²SCAN+rVV10", "program": "dft", "energy_above_hull_meV_per_atom": 79, "magnetic_order": "none"}, "notes_on_the_results": {"notes": ["Its energy isn't settled. Of the 29 atoms over 5.8 Å away, it moves 2 by more than the 0.5 Å that is allowed. The largest such move is S's 0.86 Å, so the supercell may be too small for it, or the crystal unstable. In a supercell of 54 atoms that repeats every 11.5 Å, the calculation gave 1.96 eV for the vacancy on S2, against orthorhombic S₈ (space group Fddd). A lone vacancy's energy in this crystal may be very different, so nothing here counts as a value. A learned potential (PET-OMat) gave DFT its first guess.", "The remaining notes are on the crystal's structure and ground state.", "The crystal's relaxation began in space group P3 with 9 atoms in the primitive cell, and ended within 0.03 Å of the higher symmetry of space group P31m."]}, "run_times": {"this_property": ["The learned potential PET-OMat, relaxations of a supercell with a vacancy (53 atoms, 3 defect positions): 94 s on 16 vCPUs (AMD EPYC).", "r²SCAN+rVV10 relaxation in a fixed cell, 7 runs (18 k-points): from 62 s (53 atoms, 10 steps) to 3.8 min (54 atoms, 12 steps) on 16 vCPUs (AMD EPYC), summing to 11 min.", "r²SCAN+rVV10 single point, 7 runs: from 14 s (9 atoms, 750 k-points) to 79 s (53 atoms, 5×5×5 k-mesh) on 16 vCPUs (AMD EPYC), summing to 5.1 min.", "r²SCAN+rVV10 single point (9 atoms, 108 k-points): 20 s on 4 vCPUs (Intel Xeon).", "Together these used 4.7 vCPU-hours.", "Its runs, timed or not, include those on the perfect crystal, but not any shared ones behind its element's energy."]}}